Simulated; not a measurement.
{"formula": "TeSe5", "space_group": "C2", "property": "orbital make-up of the electronic states", "method": {"name": "r²SCAN+rVV10, with Löwdin's projections of the states", "program": "our DFT code", "known_error": "In our tests on 61 crystals, our DFT code and VASP agreed within 0.05 eV on a centre and 1 point on a share nine times in ten, but another choice of orbitals often changes a share by 10 to 60% of itself, and typically moves a centre by 0.1 eV, or by 0.3 for an early metal's d and 0.7 for a metal's p."}, "notes": ["Our DFT code projects the states on free atoms' orbitals, made orthogonal by Löwdin's method, and our own script averages over energy, so counts and shares are approximate.", "A shell's centre is the mean energy of the middle 80% of its filled states, over all its element's atoms, and its marks are the means around their 10% and 90% points. Its count includes its share of the bonds, so a formally empty shell has one too.", "Energies are from the valence-band top, and states are counted down to −17 eV. A shell may have gaps between its marks, so its centre is a mean and needn't be a level. Weight in a distant band can pull a mark far out, and the centre too.", "The shares of the highest filled and the lowest empty state are means over any states that are degenerate with them. Those within 0.3 eV can differ, since a flatter band nearby can outweigh that state.", "The rest of the states lies in shells that aren't named, such as most elements' outer s, or in no orbital, as between the atoms.", "These states are calculated without spin–orbit coupling, which would split Se 4p and Te 5p.", "The remaining notes are on the crystal's structure and ground state.", "Without spin–orbit coupling, a narrow gap in r²SCAN+rVV10 of a compound of Sb, Te, Hg or Tl can be too wide as well as too narrow."], "values": {"filled_shells": {"Te 5s": {"electrons_per_atom": 1.9, "centre_eV": -11.0, "lower_mark_eV": -14.1, "upper_mark_eV": -5.9}, "Te 5p": {"electrons_per_atom": 3.8, "centre_eV": -2.93, "lower_mark_eV": -7.1, "upper_mark_eV": -0.7}, "Se 4p": {"electrons_per_atom": 4.1, "centre_eV": -3.31, "lower_mark_eV": -7.2, "upper_mark_eV": -0.9}}, "shares_within_0.3_eV_of_the_valence_band_top_percent": {"Se 4p": 78, "Te 5p": 15, "Te 5s": 1, "the rest": 6}, "shares_within_0.3_eV_of_the_conduction_band_bottom_percent": {"Se 4p": 66, "Te 5p": 20, "Te 5s": 1, "the rest": 12}, "shares_of_the_highest_filled_state_percent": {"Se 4p": 86, "Te 5p": 6, "Te 5s": 3, "the rest": 6}, "shares_of_the_lowest_empty_state_percent": {"Se 4p": 67, "Te 5p": 17, "Te 5s": 2, "the rest": 14}}, "structure": {"cell": {"a": 7.542, "b": 4.278, "c": 10.382, "beta": 90.66}, "sites": [["Te", "2a", 0, 0, 0], ["Se", "2b", 0, 0.9516, 0.5], ["Se", "4c", 0.1146, 0.6126, 0.3391], ["Se", "4c", 0.1149, 0.6164, 0.824]], "relaxed_in": "r²SCAN+rVV10", "starting_structure": "a calculated one, made by putting other elements into a structure from the Materials Project or the Crystallography Open Database and relaxing it with the learned potential PET-OMat"}, "ground_state": {"method": "r²SCAN+rVV10", "program": "our DFT code", "energy_above_hull_meV_per_atom": 1, "magnetic_order": "none"}, "notes_on_the_results": {"notes": ["The remaining notes are on the crystal's structure and ground state.", "The crystal's relaxation began in space group P1 with 6 atoms in the primitive cell, and ended within 0.03 Å of the higher symmetry of space group C2."]}, "run_times": {"this_property": ["Our DFT code, r²SCAN+rVV10 single point with density of states (6 atoms, 147 k-points, 1,350-point k-mesh for the density of states): 45 s on 16 vCPUs (AMD EPYC)."]}}